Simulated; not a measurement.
{"formula": "Bi2Te2Se", "space_group": "R-3m", "property": "point defect", "of": {"defect": "F on Te's site"}, "method": {"name": "r²SCAN+rVV10 supercell at one k-point, searched from several starting structures in PBEsol, corrected for its size, and set against HSE06's band edges", "program": "VASP 6.6.1, with our DFT code for the band edges and the permittivity, and pydefect 0.10.1 for the correction", "known_error": "Twenty donors' levels were 0.15 eV from measured ones on average, but the seven deeper than 0.1 eV were 0.4 off and the worst 1.4; formation energies were 0.5 eV off for Schottky and Frenkel pairs, nearly all in halides, and a like calculation of neutral oxygen vacancies was 0.8 eV off."}, "notes": ["Charges from +1 to −1 were calculated, in a supercell of 50 atoms whose images lie 11.4 Å apart. There, at one mean-value k-point, away from Γ, VASP relaxed nine defect structures with PBEsol, and then, with r²SCAN+rVV10, the best at each charge that the defect held. A relaxation stops, often at its first step in the second functional, once it is predicted to gain under 4 meV more in the first or 8 meV in the second, and that gain is counted. One that runs out of steps may have up to 50 meV left. The size correction (after Kumagai and Oba) uses a static permittivity of 18 to 83 by axis.", "F₂ is taken as no richer than at 1000 K and 1 bar, and all else is at 0 K.", "The remaining notes are on the crystal's structure and ground state.", "The ground state's two gaps alone don't show whether spin–orbit coupling has inverted the bands.", "Without spin–orbit coupling, the gap in r²SCAN+rVV10 of a compound of Pb, Bi or Po can be far wider than the real one, as it is in PbTe and Bi₂Te₃.", "With spin–orbit coupling a gap in r²SCAN+rVV10 is usually too narrow, unless the bands are inverted, so it needn't be nearer the real one than the gap without."], "structure": {"cell": {"a": 4.303, "c": 30.935}, "sites": [["Bi", "6c", 0, 0, 0.3931], ["Te", "6c", 0, 0, 0.2168], ["Se", "3a", 0, 0, 0]], "relaxed_in": "r²SCAN+rVV10", "starting_structure": "a calculated one from the Materials Project"}, "values": {"host_band_gap_eV": 0.71, "stable_charges": [1, 0], "further_charges_may_be_stable": true, "transition_levels": [{"charges": "+1/0", "above_valence_band_eV": 0.7, "below_conduction_band_eV": 0.0, "kind": "shallow donor"}], "formation_energy_with_fermi_level_at_valence_band_top_eV": {"+1": 0.39, "0": 1.1, "-1": 2.18}, "formation_energy_with_fermi_level_in_mid_gap_eV": 0.74, "growth_for_these_energies": {"favours_the_defect": "most", "chemical_potentials_from_elements_at_0_K_eV": {"F": -3.56, "Te": -0.5}, "in_equilibrium_with": ["elemental Bi", "solid BiF₃ from the Materials Project", "solid Bi₂Se₃ from the Materials Project"]}}, "ground_state": {"method": "r²SCAN+rVV10", "program": "our DFT code", "energy_above_hull_meV_per_atom": 0, "magnetic_order": "none"}, "notes_on_the_results": {"notes": ["Aligned by the mean electrostatic potential, HSE06's valence-band top lies 0.15 eV below r²SCAN+rVV10's, and its conduction-band bottom 0.04 eV above r²SCAN+rVV10's, whose gap is 0.51 eV with the supercell's settings. These values leave out spin–orbit coupling, which narrows the ground state's gap by 0.31 eV. Unless it is said below, a deep level stays put while those edges move, so its depth changes by that edge's shift.", "The level (+1/0) is shallow: no deeper state of its electron was found by a search that began in PBEsol, and a hydrogen-like model with a calculated band mass of 0.14 free-electron masses binds it by under 0.01 eV. No negative state was found to be stable in the gap (though the crossing (+1/−1) lies only 0.19 eV inside the conduction band).", "At a charge of +1, it has 3 Bi at 2.53 to 2.57 Å, where Te had 3 Bi at 3.04 Å, and lies 1.2 Å off the site.", "At a charge of −1 it or the atoms near it can rearrange, but the best such structure that was found misses being stable by 0.38 eV where it comes nearest: it has 2 Bi at 2.35 Å, where Te had 3 Bi at 3.04 Å, and lies 1.3 Å off the site.", "At a charge of −1 each of the search's usual starting structures that settled in PBEsol left the extra electrons in its conduction band, which lies too low, or just below it, in an orbital that reaches far from the defect. In the perfect supercell, the best of nine other k-points puts the lowest empty level 0.44 eV higher than the usual one does. So four distorted starting structures were relaxed again at that k-point, whose total energies can't be set against the usual one's. The lowest structure that kept those electrons localised was relaxed in r²SCAN+rVV10 at the usual k-point, and kept them there too. Their orbital's largest share, 26%, is on one Bi. In that structure two Bi have closed up from 4.30 to 3.40 Å apart, and have 16% and 26% of the orbital.", "A DX centre isn't ruled out, since the search tried only a few distorted starting structures at a charge of −1. Only the nearest neighbours are listed, so longer bonds may be left out."]}, "run_times": {"this_property": ["Our DFT code, r²SCAN single point, 2 runs (5 atoms): 3 s (64 k-points) and 4 s (338 k-points) on 4 vCPUs (AMD EPYC).", "Our DFT code, r²SCAN single point with band energies, 3 runs (5 atoms): from 6 s (147 k-points, bands at 3 k-points) to 7 s (147 k-points, bands at 88 k-points) on 4 vCPUs (AMD EPYC), summing to 19 s.", "Our DFT code, HSE06 single point with band energies (5 atoms, 100 k-points, bands at 4 k-points): 6.5 min on 16 vCPUs (AMD EPYC).", "Our DFT code, r²SCAN DFPT Γ-point phonons, permittivity and Born charges with their ground state (5 atoms, 338 k-points, further k-points of its own for the field's response): 79 s on 16 vCPUs (AMD EPYC).", "pydefect, finite-size charge corrections, 9 runs: 3 to 4 s each on 4 vCPUs (AMD EPYC), summing to 30 s.", "Its runs, timed or not, include those on the perfect crystal, and any on an element, but not those behind its hull of competing phases."]}}